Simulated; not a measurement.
{"formula": "Sr2YZrO6", "space_group": "P2_1/c", "property": "magnetic ground state among collinear orders", "method": {"name": "r²SCAN", "program": "dft", "known_error": "On oxides and halides that come out as metals without a U in our tests, it told rightly whether a magnet has a net moment or is an antiferromagnet in 25 of 44, and gave moments to 32 of 38 that have no magnetic order. Its competing phases and elements may have used any of our builds. Put on one zero, their energies agreed within 0.13 meV per atom in nine of ten, but about one magnetic run in fifty ended in another state."}, "notes": ["The moments are spins alone, and a site's is that within a sphere whose radius is about 0.4 of its atom's shortest bond.", "A label such as O1 counts that element's sites, in the structure's order.", "r²SCAN can give a metal moments that are too large, or that the real one lacks, and can choose the wrong order."], "caution": "Some of these results are doubtful; see the notes after them.", "structure": {"cell": {"a": 5.877, "b": 6.015, "c": 10.232, "beta": 125.09}, "sites": [["Sr", "4e", 0.2622, 0.0441, 0.7482], ["Y", "2a", 0, 0, 0], ["Zr", "2d", 0.5, 0, 0.5], ["O", "4e", 0.1642, 0.0343, 0.2593], ["O", "4e", 0.2645, 0.7012, 0.0482], ["O", "4e", 0.3548, 0.2195, 0.0534]], "relaxed_in": "r²SCAN", "starting_structure": "a calculated one from the Alexandria database"}, "values": {"magnetic_order": "ferromagnetic", "kind_of_order_is_decided_in_this_method": true, "net_moment_μB_per_formula_unit": 1.0, "magnetisation_T": 0.079, "site_moments_μB": {"O1": 0.19, "O2": 0.12, "O3": 0.18}, "spin_polarisation_at_fermi_level_percent": -100, "whole_band_gap_of_the_insulating_spin_eV": 5.42, "list_of_orders": [{"order": "parallel spins", "energy_meV_per_magnetic_atom": 0}, {"order": "spins opposed in all of the O1–O3 pairs at 3.11 Å and all at 3.26 Å", "energy_meV_per_magnetic_atom": 4.7}, {"order": "spins opposed in all of the O1–O3 pairs at 3.11 Å and none at 3.26 Å", "energy_meV_per_magnetic_atom": 5.2}, {"order": "spins opposed in none of the O1–O3 pairs at 3.11 Å and all at 3.26 Å (0.2 μB on only 3/4 of the O)", "energy_meV_per_magnetic_atom": 6.1}]}, "ground_state": {"method": "r²SCAN", "program": "dft", "energy_above_hull_meV_per_atom": 108}, "notes_on_the_results": {"notes": ["By their coarse meshes of k-points, the list's energies can be several meV off.", "The polarisation is averaged over about 0.1 eV, and is negative since it favours the minority spin.", "This is the lowest state found from 17 collinear starts. The list's distances and energies, per O, are from rougher runs with fewer k-points, on the structure relaxed from parallel spins. With the full k-points, and relaxed only where that promised a gain, the best other state lies 4.6 meV per O higher. The list leaves out further states, from +6.1 up.", "It is a half-metal, with its gap in the majority spin. The crystal's carriers and moments are those of holes in its anions' p bands. A functional without exact exchange spreads such holes too far, and so can a hybrid on the same symmetric structure. A real crystal would probably trap them, on single anions or in bonds between two, and not be a magnetic metal."]}}